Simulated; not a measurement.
{"formula": "EuIrSi3", "space_group": "I4mm", "property": "thermal expansion", "method": {"name": "the quasi-harmonic approximation to first order (Grüneisen's relation), by finite displacements in r²SCAN", "program": "The DFT code for the forces and stresses, with our own scripts for the phonons and their sums", "known_error": "In our test of r²SCAN on 24 metals, mostly elements, the mean coefficient near 300 K was typically 10% from the measured one, and nine in ten were within 27%, while along an axis r²SCAN and PBEsol differed by up to 7 × 10⁻⁶/K in seven metals, and by 17 in a layered one."}, "notes": ["The phonons are frozen waves at 3 special wavevectors, in supercells of up to 20 atoms, with the crystal pulled and pushed by up to 0.8%.", "The modes and the stiffness are kept as at 0 K, so above 300 K a real crystal's coefficient usually rises further than these do.", "The full quasi-harmonic approximation, which lets the crystal soften as it swells and here, as a simplification, takes each frequency as a straight line in the strain, is no surer than the first order.", "In our test, a finer set of wavevectors typically moved the Grüneisen parameter of a group of modes by under 0.1, but by up to 0.4, and its mean frequency by up to 6%.", "The listed modes are at the volume of 0 K, and their Grüneisen parameters are for pressure from all sides. A single mode's is less sure than a group's, above all at a low frequency.", "In a metal the axes are much less sure than their mean.", "Left out are defects, melting and other changes of phase, and any anharmonicity beyond the modes' shift with strain.", "The spins are held in their order of 0 K at every temperature, so the change of volume as that order is lost, as in Invar, is left out too, as is their heat capacity.", "Heat's excitation of an ion's low-lying d or f levels isn't calculated, so where such levels are unequally filled the axes can be far off.", "In our test of r²SCAN on magnetic metals, the mean coefficient was 1% too high for Fe, 18% too high for Co, 19% too low for Ni (against values from memory), and 2.4 times the measured one for Cr, which is near its Néel point.", "A mean coefficient is over the directions, and at one temperature unless a range is named. The bulk moduli are Reuss's bound. Those at 0 and 300 K are the static lattice's at those temperatures' volumes, so they have only the softening that comes from swelling. The modes are grouped by frequency, and their Grüneisen parameters are weighted by heat capacity. Those, the thermal pressures and any compliances are at the volume of 0 K with zero-point motion, and the mean coefficient is the thermal pressure over three times the modulus there.", "Wavevectors q are in the reciprocal axes of the conventional cell.", "The values leave out spin–orbit coupling.", "The remaining notes are on the crystal's structure and ground state.", "r²SCAN puts Eu's filled 4f levels too high, which narrows the gap of a compound of divalent Eu or closes it, and its volume can be 5% too small. It also binds trivalent Eu too weakly, by about 0.6 eV for each Eu atom beyond its usual error, in our test against measurement.", "r²SCAN can choose the wrong magnetic order in a metal."], "values": {"mean_linear_expansion_at_300_K_1e-6_per_K": 9.8, "expansion_by_axis_at_300_K_1e-6_per_K": {"a": 11.9, "b": 11.9, "c": 5.6}, "thermal_pressure_by_axis_at_300_K_MPa_per_K": {"a": 3.6, "b": 3.6, "c": 3.2}, "compliances_at_0_K_per_TPa": {"S11 + S12": 5.01, "S13": -1.84, "S33": 5.75}, "mean_linear_expansion_by_temperature_1e-6_per_K": {"100 K": 5.6, "200 K": 8.7, "300 K": 9.8, "400 K": 10.2, "500 K": 10.5, "700 K": 10.7, "1000 K": 10.9, "1300 K": 11.0}, "mean_linear_expansion_from_300_to_1000_K_1e-6_per_K": 10.6, "fully_quasi_harmonic_expansion_at_300_K_1e-6_per_K": 10.3, "electrons_part_of_expansion_1e-6_per_K": 0.1, "mean_gruneisen_parameter_at_300_K": 1.62, "mean_frequency_by_third_of_the_modes_cm-1": {"lowest": 96, "middle": 192, "highest": 346}, "gruneisen_parameter_by_third_of_the_modes": {"lowest": 1.5, "middle": 1.6, "highest": 1.7}, "part_of_mean_expansion_by_third_of_the_modes_1e-6_per_K": {"lowest": 3.3, "middle": 3.4, "highest": 3.0}, "thermal_pressure_at_300_K_MPa_per_K": 3.5, "zero_point_swelling_percent_of_volume": 0.5, "volume_at_300_K_Å3_per_atom": 17.79, "density_at_300_K_g_per_cm3": 8.0, "static_bulk_modulus_GPa": 121, "bulk_modulus_at_0_K_GPa": 119, "bulk_modulus_at_300_K_GPa": 116, "heat_capacity_at_constant_pressure_at_300_K_J_per_K_mol_atoms": 23.2, "specific_heat_at_300_K_J_per_g_K": 0.271, "electrons_part_of_heat_capacity_J_per_K_mol_atoms": 0.4, "calculated_wavevectors": [{"at": "q = (0, 0, 1/2)", "percent_of_zone": 25.0, "modes_as_cm-1_and_gruneisen_parameter": [[47, 1.9], [47, 1.9], [81, 1.5], [105, 2.0], [105, 2.0], [130, 1.6], [146, 1.2], [146, 1.2], [252, 2.31], [252, 2.31], [284, 1.56], [307, 1.25], [371, 1.91], [380, 1.54], [380, 1.54]]}, {"at": "q = (1/2, 0, 0)", "percent_of_zone": 50.0, "modes_as_cm-1_and_gruneisen_parameter": [[88, 0.8], [97, 1.9], [100, 1.9], [105, 0.7], [108, 1.6], [141, 1.6], [143, 1.3], [178, 2.09], [236, 2.62], [266, 1.05], [281, 1.69], [308, 2.0], [359, 2.06], [380, 1.54], [403, 1.35]]}, {"at": "q = (1/2, 1/2, 1/2)", "percent_of_zone": 25.0, "modes_as_cm-1_and_gruneisen_parameter": [[97, 2.0], [97, 2.0], [100, 1.5], [122, 0.5], [137, 0.6], [137, 0.6], [141, 3.2], [197, 1.96], [257, 1.16], [257, 1.16], [298, 2.26], [298, 2.26], [353, 2.18], [359, 1.46], [433, 1.35]]}]}, "structure": {"cell": {"a": 4.224, "c": 9.862}, "sites": [["Eu", "2a", 0, 0, 0], ["Ir", "2a", 0, 0, 0.3468], ["Si", "2a", 0, 0, 0.586], ["Si", "4b", 0, 0.5, 0.2379]], "relaxed_in": "r²SCAN", "starting_structure": "a calculated one from the Materials Project"}, "ground_state": {"method": "r²SCAN", "program": "dft", "energy_above_hull_meV_per_atom": 0, "magnetic_order": "antiferromagnetic"}, "notes_on_the_results": {"notes": ["The wavevectors were chosen by the learned potential PET-OMat, which gives 10.9 × 10⁻⁶/K for the mean coefficient at 300 K, on a structure that the potential relaxed and DFT didn't. In our tests such a set typically missed a denser one's mean coefficient by 1%, and one time in ten by 4%, and an axis by three times as much.", "No mode at these wavevectors has a negative Grüneisen parameter.", "In DFT the crystal has no imaginary mode at the wavevectors that were calculated for these numbers, near the volume that zero-point motion gives it. The electrons are smeared by 0.25 eV, which can hide an instability that comes from states near the Fermi level. The crystal is stable throughout the zone in the learned potential PET-OMat, on a structure that the potential relaxed and DFT didn't.", "Eu keeps one valence at every temperature here, though in some real metals that changes, and the volume with it.", "A separate calculation of its harmonic spectrum, by frozen waves, found no imaginary mode at its own wavevectors.", "The remaining notes are on the crystal's structure and ground state.", "Spin–orbit coupling takes the ground state's density of states at the Fermi level from 0.45 to 0.57 per eV per atom."]}, "run_times": {"this_property": ["The learned potential PET-OMat, relaxation, and quasi-harmonic phonons in supercells (5-atom unit cell): 95 s on 4 vCPUs (AMD EPYC).", "r²SCAN single point, 15 runs (10 atoms, 486 k-points, spin-polarised): 58 to 73 s each on 4 vCPUs (Intel Xeon), summing to 17 min.", "r²SCAN single point, 49 runs (spin-polarised): from 19 s (10 atoms, 486 k-points) to 93 s (20 atoms, 72 k-points) on 16 vCPUs, summing to 48 min.", "Together these used 14 vCPU-hours."]}}